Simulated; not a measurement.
{"formula": "La2IrS", "space_group": "R-3m", "property": "Bader charges", "method": {"name": "r²SCAN+rVV10, with Bader's analysis of the density", "program": "our DFT code", "known_error": "In our tests on over 100 crystals, our DFT code's and VASP's mean charges of an element differed by 0.01 e in the median, and by about 0.3 e at most, in perchlorates, where our DFT code's match a calculation with all the electrons."}, "notes": ["A Bader charge is not an oxidation state: in a salt it's usually smaller, and in an alloy it also counts how the atoms share the space.", "Our own script averages the atoms' charges, and gives any maximum of the density on a bond between two like atoms of a non-metal or metalloid to those atoms.", "Electrons between the atoms, as in an electride, count as an atom's unless the density has a maximum there.", "The values leave out spin–orbit coupling."], "values": {"mean_charges_e": {"La": 1.58, "Ir": -1.75, "S": -1.4}, "mean_basin_volumes_Å3": {"La": 21.8, "Ir": 31.4, "S": 29.4}}, "structure": {"cell": {"a": 4.119, "c": 21.319}, "sites": [["La", "6c", 0, 0, 0.2552], ["Ir", "3a", 0, 0, 0], ["S", "3b", 0, 0, 0.5]], "relaxed_in": "r²SCAN+rVV10", "starting_structure": "a calculated one from the Alexandria database"}, "ground_state": {"method": "r²SCAN+rVV10", "program": "our DFT code", "energy_above_hull_meV_per_atom": 60, "magnetic_order": "none"}, "run_times": {"this_property": ["Our DFT code, r²SCAN+rVV10 single point with Bader charges (4 atoms, 2,048 k-points): 24 s on 4 vCPUs (AMD EPYC)."]}}